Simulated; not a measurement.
{"formula": "Y3Pd2Al4", "space_group": "C2/m", "property": "Bader charges", "method": {"name": "r²SCAN, with Bader's analysis of the density", "program": "our DFT code", "known_error": "In our tests on over 100 crystals, our DFT code's and VASP's mean charges of an element differed by 0.01 e in the median, and by about 0.3 e at most, in perchlorates, where our DFT code's match a calculation with all the electrons."}, "notes": ["Sites are numbered by element in the order of the structure's list, and are given only where an element's atoms differ by 0.05 e or more.", "A Bader charge is not an oxidation state: in a salt it's usually smaller, and in an alloy it also counts how the atoms share the space.", "Our own script averages the atoms' charges, and gives any maximum of the density on a bond between two like atoms of a non-metal or metalloid to those atoms.", "Electrons between the atoms, as in an electride, count as an atom's unless the density has a maximum there."], "structure": {"cell": {"a": 10.717, "b": 4.442, "c": 8.558, "beta": 113.56}, "sites": [["Y", "2a", 0, 0, 0], ["Y", "4i", 0.3188, 0, 0.3574], ["Pd", "4i", 0.4069, 0, 0.7362], ["Al", "4i", 0.0189, 0, 0.3563], ["Al", "4i", 0.2622, 0, 0.9193]], "relaxed_in": "r²SCAN", "starting_structure": "a calculated one from the Alexandria database"}, "values": {"mean_charges_e": {"Y": 1.63, "Pd": -2.24, "Al": -0.1}, "charges_of_unlike_sites_e": {"Al1": 0.04, "Al2": -0.25}, "mean_basin_volumes_Å3": {"Y": 16.0, "Pd": 30.1, "Al": 19.6}}, "ground_state": {"method": "r²SCAN", "program": "our DFT code", "energy_above_hull_meV_per_atom": 65, "magnetic_order": "none"}, "run_times": {"this_property": ["Our DFT code, r²SCAN single point with Bader charges (9 atoms, 480 k-points): 13 s on 16 vCPUs (AMD EPYC)."]}}